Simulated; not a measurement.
{"formula": "BaYAuTe2S", "space_group": "Cmcm", "property": "infrared spectrum", "method": {"name": "r²SCAN+rVV10, from the harmonic vibrations at Γ and the Born charges, with the response to a field in r²SCAN", "program": "dft", "known_error": "In our tests of r²SCAN on 200 measured infrared and Raman lines of 41 crystals, half of the frequencies were within 1.6% and nine in ten within 7%, soft ones worst, but no intensity was compared with a measurement."}, "notes": ["By symmetry, the optical modes are 5Ag + 4B1g + B2g + 5B3g, seen in Raman spectra alone; 6B1u + 6B2u + 4B3u, seen in infrared spectra alone; and 2Au, seen in neither.", "Only a few kinds of bond are examined in naming a mode's motion, so it may also stretch others.", "The lines are at their harmonic, transverse frequencies, and a negative one is imaginary. Stability away from Γ wasn't calculated. Intensities are areas, averaged over directions and for a mole of the formula as it's written. A relative one has the largest as 100, and is null where symmetry forbids the line. Brackets give the direction of the field that is absorbed. Only the main shares of the kinetic energy are given.", "The values leave out spin–orbit coupling.", "The remaining notes are on the crystal's structure and ground state.", "Without spin–orbit coupling, a narrow gap in r²SCAN+rVV10 of a compound of Sb, Te, Hg or Tl can be too wide as well as too narrow."], "caution": "Some of these results are doubtful; see the notes after them.", "values": {"infrared_active_lines": 16, "strongest_line_cm-1": 122, "its_intensity_km_per_mol": 392, "total_intensity_km_per_mol": 1691, "highest_polar_longitudinal_frequency_cm-1": 246, "lines": [{"frequency_cm-1": -15, "symmetry": "B3u (∥ a)", "relative_intensity": 0, "raman_active": false, "kinetic_energy": "Au 69%, Te 22%"}, {"frequency_cm-1": 8, "symmetry": "B1g", "relative_intensity": null, "raman_active": true, "kinetic_energy": "Au 97%"}, {"frequency_cm-1": 38, "symmetry": "B3g", "relative_intensity": null, "raman_active": true, "kinetic_energy": "Au 82%"}, {"frequency_cm-1": 45, "symmetry": "B1u (∥ c)", "relative_intensity": 0, "raman_active": false, "kinetic_energy": "Au 48%, Te 30%"}, {"frequency_cm-1": 48, "symmetry": "Au", "relative_intensity": null, "raman_active": false, "kinetic_energy": "Te 77%, Y 23%"}, {"frequency_cm-1": 49, "symmetry": "Ag", "relative_intensity": null, "raman_active": true, "kinetic_energy": "Au 85%"}, {"frequency_cm-1": 59, "symmetry": "B1g", "relative_intensity": null, "raman_active": true, "kinetic_energy": "Ba 75%, Te 23%"}, {"frequency_cm-1": 60, "symmetry": "B2u (∥ b)", "relative_intensity": 0, "raman_active": false, "kinetic_energy": "Au 61%, Te 17%"}, {"frequency_cm-1": 62, "symmetry": "B1u (∥ c)", "relative_intensity": 8, "raman_active": false, "kinetic_energy": "Y 65%, Te 22%"}, {"frequency_cm-1": 70, "symmetry": "Ag", "relative_intensity": null, "raman_active": true, "kinetic_energy": "Ba 86%"}, {"frequency_cm-1": 79, "symmetry": "B3u (∥ a)", "relative_intensity": 4, "raman_active": false, "kinetic_energy": "Ba 76%"}, {"frequency_cm-1": 90, "symmetry": "B2u (∥ b)", "relative_intensity": 26, "raman_active": false, "kinetic_energy": "Ba 58%, Te 35%"}, {"frequency_cm-1": 90, "symmetry": "B2g", "relative_intensity": null, "raman_active": true, "kinetic_energy": "Te 100%"}, {"frequency_cm-1": 91, "symmetry": "B1u (∥ c)", "relative_intensity": 0, "raman_active": false, "kinetic_energy": "Ba 42%, Te 27%, Y 16%"}, {"frequency_cm-1": 94, "symmetry": "B3g", "relative_intensity": null, "raman_active": true, "kinetic_energy": "Ba 68%, Te 28%"}, {"frequency_cm-1": 100, "symmetry": "B1g", "relative_intensity": null, "raman_active": true, "kinetic_energy": "Te 75%, Ba 24%"}, {"frequency_cm-1": 106, "symmetry": "B3g", "relative_intensity": null, "raman_active": true, "kinetic_energy": "Te 72%, Ba 24%"}, {"frequency_cm-1": 115, "symmetry": "B2u (∥ b)", "relative_intensity": 10, "raman_active": false, "kinetic_energy": "Y 47%, Te 38%"}, {"frequency_cm-1": 120, "symmetry": "Ag", "relative_intensity": null, "raman_active": true, "kinetic_energy": "Te 89%"}, {"frequency_cm-1": 122, "symmetry": "B1u (∥ c)", "relative_intensity": 100, "raman_active": false, "kinetic_energy": "Te 48%, Ba 27%"}, {"frequency_cm-1": 128, "symmetry": "Au", "relative_intensity": null, "raman_active": false, "kinetic_energy": "Y 77%, Te 23%"}, {"frequency_cm-1": 130, "symmetry": "B3u (∥ a)", "relative_intensity": 71, "raman_active": false, "kinetic_energy": "Y 69%, Te 29%"}, {"frequency_cm-1": 138, "symmetry": "Ag", "relative_intensity": null, "raman_active": true, "kinetic_energy": "Te 80%"}, {"frequency_cm-1": 138, "symmetry": "B3g", "relative_intensity": null, "raman_active": true, "kinetic_energy": "Te 84%"}, {"frequency_cm-1": 150, "symmetry": "B2u (∥ b)", "relative_intensity": 0, "raman_active": false, "kinetic_energy": "Te 50%, Y 40%"}, {"frequency_cm-1": 163, "symmetry": "B1u (∥ c)", "relative_intensity": 8, "raman_active": false, "kinetic_energy": "Y 56%, S 28%, Te 16%"}, {"frequency_cm-1": 173, "symmetry": "B1u (∥ c)", "relative_intensity": 57, "raman_active": false, "kinetic_energy": "S 48%, Y 27%, Te 21%"}, {"frequency_cm-1": 174, "symmetry": "B2u (∥ b)", "relative_intensity": 21, "raman_active": false, "kinetic_energy": "Y 73%, Te 23%"}, {"frequency_cm-1": 214, "symmetry": "Ag", "relative_intensity": null, "raman_active": true, "kinetic_energy": "S 90%"}, {"frequency_cm-1": 214, "symmetry": "B2u (∥ b)", "relative_intensity": 50, "raman_active": false, "kinetic_energy": "S 90%"}, {"frequency_cm-1": 215, "symmetry": "B1g", "relative_intensity": null, "raman_active": true, "kinetic_energy": "S 97%", "motion": "stretches Au–S"}, {"frequency_cm-1": 217, "symmetry": "B3u (∥ a)", "relative_intensity": 77, "raman_active": false, "kinetic_energy": "S 95%", "motion": "stretches Au–S"}, {"frequency_cm-1": 219, "symmetry": "B3g", "relative_intensity": null, "raman_active": true, "kinetic_energy": "S 96%"}]}, "structure": {"cell": {"a": 4.35, "b": 14.744, "c": 10.708}, "sites": [["Ba", "4c", 0, 0.2715, 0.25], ["Y", "4a", 0, 0, 0], ["Au", "4c", 0, 0.5232, 0.25], ["Te", "8f", 0, 0.3561, 0.5544], ["S", "4c", 0, 0.9311, 0.25]], "relaxed_in": "r²SCAN+rVV10", "starting_structure": "a calculated one from the Open Quantum Materials Database"}, "ground_state": {"method": "r²SCAN+rVV10", "program": "dft", "energy_above_hull_meV_per_atom": 73, "magnetic_order": "none"}, "notes_on_the_results": {"notes": ["The Born charges, as means over directions and each element's atoms, are 2.98 for Ba, 3.76 for Y, 0.78 for Au, −2.36 for Te and −2.80 for S. A line's dipole needn't follow from the mean Born charges, since their principal values run from 2.45 to 3.62 for Ba, from 2.41 to 4.46 for Y and from −3.31 to −2.31 for S.", "The lowest vibration at Γ, at 15i cm⁻¹, is too near zero to tell whether the crystal would distort."]}, "run_times": {"this_property": ["r²SCAN+rVV10 finite-difference Γ-point phonons with their ground state, 2 runs (12 atoms): 2.0 min (80 k-points) and 5.5 min (288 k-points) on 16 vCPUs (Intel Xeon).", "r²SCAN DFPT permittivity and Born charges with their ground state (12 atoms, 80 k-points, further k-points of its own for the field's response): 2.2 min on 16 vCPUs (Intel Xeon).", "Together these used 2.6 vCPU-hours."]}}